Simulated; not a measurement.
{"formula": "C24H30Cl2N6Pd", "space_group": "P-1", "property": "orbital make-up of the electronic states", "method": {"name": "r²SCAN+rVV10, with Löwdin's projections of the states", "program": "our DFT code", "known_error": "In our tests on 61 crystals, our DFT code and VASP agreed within 0.05 eV on a centre and 1 point on a share nine times in ten, but another choice of orbitals often changes a share by 10 to 60% of itself, and typically moves a centre by 0.1 eV, or by 0.3 for an early metal's d and 0.7 for a metal's p."}, "notes": ["Our DFT code projects the states on free atoms' orbitals, made orthogonal by Löwdin's method, and our own script averages over energy, so counts and shares are approximate.", "A shell's centre is the mean energy of the middle 80% of its filled states, over all its element's atoms, and its marks are the means around their 10% and 90% points. Its count includes its share of the bonds, so a formally empty shell has one too.", "Energies are from the valence-band top, and states are counted down to −12 eV. A shell may have gaps between its marks, so its centre is a mean and needn't be a level. Weight in a distant band can pull a mark far out, and the centre too.", "The shares of the highest filled and the lowest empty state are means over any states that are degenerate with them. Those within 0.3 eV can differ, since a flatter band nearby can outweigh that state.", "The rest of the states lies in shells that aren't named, such as most elements' outer s, or in no orbital, as between the atoms. Most metals' empty p shells aren't projected on, so their neighbours' counts and shares take in part of that weight.", "The remaining notes are on the crystal's structure and ground state.", "In a crystal of molecules, the gap in r²SCAN+rVV10 was typically 35 to 45% narrower than by G₀W₀ in our tests."], "caution": "Some of these results are doubtful; see the notes after them.", "values": {"filled_shells": {"N 2p": {"electrons_per_atom": 3.3, "centre_eV": -5.08, "lower_mark_eV": -10.5, "upper_mark_eV": -1.0}, "H 1s": {"electrons_per_atom": 0.7, "centre_eV": -5.48, "lower_mark_eV": -9.6, "upper_mark_eV": -3.0}, "Pd 4d": {"electrons_per_atom": 8.8, "centre_eV": -1.51, "lower_mark_eV": -4.4, "upper_mark_eV": -0.1}, "C 2p": {"electrons_per_atom": 2.8, "centre_eV": -4.94, "lower_mark_eV": -9.2, "upper_mark_eV": -1.3}, "Cl 3p": {"electrons_per_atom": 5.5, "centre_eV": -1.78, "lower_mark_eV": -3.7, "upper_mark_eV": -0.2}}, "shares_within_0.3_eV_of_the_valence_band_top_percent": {"Pd 4d": 52, "Cl 3p": 22, "C 2p": 17, "N 2p": 3, "H 1s": 1, "the rest": 5}, "shares_within_0.3_eV_of_the_conduction_band_bottom_percent": {"Pd 4d": 34, "Cl 3p": 26, "C 2p": 16, "N 2p": 1, "H 1s": 1, "the rest": 21}, "shares_of_the_highest_filled_state_percent": {"C 2p": 49, "Pd 4d": 30, "Cl 3p": 10, "N 2p": 10, "H 1s": 1, "the rest": 1}, "shares_of_the_lowest_empty_state_percent": {"Pd 4d": 32, "Cl 3p": 25, "C 2p": 19, "N 2p": 2, "H 1s": 1, "the rest": 21}}, "structure": {"cell": {"a": 7.148, "b": 8.291, "c": 10.645, "alpha": 81.33, "beta": 76.77, "gamma": 88.98}, "sites": [["N", "2i", 0.2251, 0.7247, 0.1105], ["N", "2i", 0.373, 0.268, 0.5253], ["N", "2i", 0.4028, 0.8568, 0.9365], ["H", "2i", 0.0411, 0.5287, 0.8674], ["H", "2i", -0.0284, 0.5397, 0.4042], ["H", "2i", 0.0086, 0.2154, 0.7545], ["H", "2i", 0.1187, 0.3332, 0.9288], ["H", "2i", 0.1625, 0.0881, 0.5959], ["H", "2i", 0.1562, 0.4443, 0.3025], ["H", "2i", 0.2276, 0.4272, 0.7685], ["H", "2i", 0.2094, 0.619, 0.3677], ["H", "2i", 0.2383, 0.9498, 0.4011], ["H", "2i", 0.3057, 0.6983, 0.7639], ["H", "2i", 0.3372, 0.2778, 0.0655], ["H", "2i", 0.3541, 0.0549, 0.8065], ["H", "2i", 0.405, 0.5681, 0.5653], ["H", "2i", 0.4056, 0.9612, 0.1742], ["H", "2i", 0.4336, 0.5481, 0.1585], ["Pd", "1a", 0, 0, 0], ["C", "2i", 0.0524, 0.6718, 0.2138], ["C", "2i", 0.0925, 0.4101, 0.8421], ["C", "2i", 0.103, 0.5623, 0.3281], ["C", "2i", 0.2242, 0.8519, 0.0147], ["C", "2i", 0.2786, 0.1351, 0.5137], ["C", "2i", 0.3223, 0.0559, 0.4049], ["C", "2i", 0.402, 0.6511, 0.0926], ["C", "2i", 0.4268, 0.7473, 0.6872], ["C", "2i", 0.4707, 0.9702, 0.8165], ["C", "2i", 0.4735, 0.1151, 0.3014], ["C", "2i", 0.4818, 0.676, 0.5748], ["C", "2i", 0.4855, 0.2655, 0.0171], ["Cl", "2i", 0.0306, 0.1093, 0.1835]], "relaxed_in": "r²SCAN+rVV10", "starting_structure": "a measured one from the Crystallography Open Database"}, "ground_state": {"method": "r²SCAN+rVV10", "program": "our DFT code", "energy_above_hull_meV_per_atom": 188, "magnetic_order": "none"}, "notes_on_the_results": {"notes": ["What a shell has below the lowest energy that is counted, as in the 2s bands of N, O and F, is left out, so its count can be short. That limit may run through a band here, so the marks and centres of N 2p may depend on it.", "The remaining notes are on the crystal's structure and ground state.", "The crystal's relaxation moved far from the starting structure."]}, "run_times": {"this_property": ["Our DFT code, r²SCAN+rVV10 single point with density of states (63 atoms, 36 k-points, 336-point k-mesh for the density of states): 3.1 min on 16 vCPUs (Intel Xeon)."]}}